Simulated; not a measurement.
{"formula": "TaV2O6", "space_group": "Amm2", "property": "core-level binding energy in X-ray photoemission", "of": {"line": "V 2p3/2"}, "method": {"name": "r²SCAN+U (U = 1 eV on V) without the valence electrons' spin–orbit coupling, with a core electron taken out of one atom in a supercell of 72 atoms, and the valence electrons relaxed (ΔSCF)", "program": "dft", "known_error": "We have set no line with a U against a measurement. Without one, r²SCAN's own energies in crystals with a gap were usually too high, by up to 1.3 eV for a 1s line and 3.8 for others."}, "notes": ["The spins were started in the crystal's ferromagnetic order. The calculated moment on V, if it is real, would split the line into a multiplet. The hole's spin is lined up with it in the cheaper way, and only that one energy is given. Whether the hole leaves its atom in the same spin state isn't checked.", "Counted from the valence band's top, an energy tells as much of that top as of the atom's charge, and a spectrum that is counted from the Fermi level would lie higher.", "The sites of V are numbered as the structure lists them, and a value without a site is the mean over its atoms.", "The energies are the calculation's own, with no measured line to set their scale. In the supercell, the DFT code's search for a lower state of the electrons was off. Satellites, vibrations and surfaces are left out.", "The remaining notes are on the crystal's structure and ground state.", "In our tests on oxides, the gap in r²SCAN with a U missed measured ones by 0.5 eV on average, and was about as often too wide as too narrow.", "r²SCAN+U can choose the wrong magnetic order, or give one to a crystal that really has none.", "With a U, an order of the d orbitals can distort a crystal far more than it really does."], "values": {"binding_energy_from_the_valence_band_top_eV": 514.99, "binding_energy_from_the_valence_band_top_by_site_eV": {"V1": 514.72, "V2": 515.27}, "counted_from": "the valence band's top"}, "structure": {"cell": {"a": 9.049, "b": 6.5, "c": 6.526}, "sites": [["Ta", "2a", 0, 0, 0], ["Ta", "2b", 0.5, 0, 0.4671], ["V", "4c", 0.1658, 0, 0.4961], ["V", "4c", 0.3328, 0, 0.9718], ["O", "2a", 0, 0, 0.2915], ["O", "2a", 0, 0, 0.684], ["O", "4c", 0.3346, 0, 0.2878], ["O", "4c", 0.3391, 0, 0.697], ["O", "4e", 0.5, 0.195, 0.9948], ["O", "8f", 0.1686, 0.1967, 0.9867]], "relaxed_in": "r²SCAN+U (U = 1 eV on V)", "starting_structure": "a calculated one from the Alexandria database"}, "ground_state": {"method": "r²SCAN+U", "program": "dft", "energy_above_hull_meV_per_atom": 7, "magnetic_order": "ferromagnetic"}, "notes_on_the_results": {"notes": ["The same calculation in plain r²SCAN gives a mean of 515.10 eV.", "The hole leaves the supercell charged. The DFT code adds 0.20 eV for its periodic images, with the electrons' permittivity of 10.0 to 13.1 that it gives in PBEsol+U.", "The DFT code warns that with the hole at V1 and V2 the electrons may not have ended in the intended state or in the lowest, so that energy is less sure.", "The remaining notes are on the crystal's structure and ground state.", "The crystal's relaxation began in space group P4_2/mnm with 18 atoms in the primitive cell, and didn't keep that symmetry."]}, "run_times": {"this_property": ["r²SCAN+U single point (18 atoms, 64 k-points, spin-polarised): 21 s on 4 vCPUs (AMD EPYC).", "PBEsol+U DFPT permittivity and Born charges with their ground state (18 atoms, 192 k-points, further k-points of its own for the field's response, spin-polarised): 2.2 min on 16 vCPUs (AMD EPYC).", "pydefect, image-charge correction: 2 s on 4 vCPUs (AMD EPYC).", "r²SCAN+U ΔSCF core-level binding energy from a ground state and a core-hole run, 2 runs (72 atoms, 16 k-points, spin-polarised): 5.3 to 6.1 min each on 16 vCPUs (AMD EPYC).", "r²SCAN single point (18 atoms, 64 k-points, spin-polarised): 39 s on 4 vCPUs (AMD EPYC).", "r²SCAN ΔSCF core-level binding energy from a ground state and a core-hole run, 2 runs (72 atoms, 16 k-points, spin-polarised): 6.0 min each on 16 vCPUs.", "Together these used 6.9 vCPU-hours."]}}